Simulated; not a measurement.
{"material": "amorphous SiO₂/largely crystalline HfO₂ with an oxide layer of 50% C and 50% Ta", "family": "dipole layers between amorphous silica and largely crystalline hafnia", "design": {"dopant": "Ta", "codopant": "C", "share": 50}, "added_cations_1e14_per_cm2": {"C": 3.63, "Ta": 3.63}, "method": "Learned potentials made this structure. NEP89 quenched the two films, and PET-MAD relaxed them, and then, with every mass set to 25 u, melted the middle of the stack at 5000 K, held it at 3200 K for 4.5 ps, cooled it to 1400 K in 9 ps and then to 100 K, and relaxed it. r²SCAN at 500 eV (PAW, Γ point, dipole correction) then relaxed it for up to 12 steps, towards 0.12 eV/Å. Atoms tagged 0 stayed where the potentials put them, and those tagged 2 moved as one body. The undoped stacks' and crystalline oxides' values were calculated beforehand in the DFT code, with the same PAW files. A threshold shift is the vacuum step of a blank, which is the same stack with a layer of HfO₂, less this stack's. In trials with C alone, no chain of bonds joined the silica to the hafnia in 12 of 16 cells. The shift of such a cell is that of two separate faces with the oxide between them, and not of a bonded gate stack. About half of the carbon was free CO₂.", "check_against_measurements": "This method missed its check: for six elements, differences between mean shifts were 0.32 V off, where 0.25 was allowed and predicting no change gives 0.44. That supports a large change's direction, and not its size. The other quantities are unchecked.", "limits": "There is no silicon channel, gate metal or fixed charge, and the layer was put at the interface by hand. The potentials have no explicit long-range electrostatics. PET-MAD's energies favour large dipoles more than r²SCAN's do, so it probably exaggerates differences between layers. The slab's free faces can set its gap. The melt's height is fixed by an assumed volume for each oxide, which the added thickness mostly repeats.", "note": "This is one small glass. Its step scatters from glass to glass by 0.6 to 1.2 V, depending on the layer, so only the mean of many is a prediction. A state's shares are as the DFT code divides it among the atoms, and another division would give other shares.", "zero_of_the_shifts": "The blank only adds HfO₂ to HfO₂, which should shift nothing, yet its vacuum step lies 0.26 ± 0.05 V from that of the stack with no layer, for an unknown cause. So the zero of these shifts is unsure by about that much, and those from the blank were mostly more negative than the measured ones.", "threshold_shift_of_all_cells_V": {"mean": -0.28, "standard_error": 0.088, "cells": 122, "mean_from_the_stack_with_no_layer": -0.017}, "r2SCAN": {"vacuum_step_hafnia_less_silica_eV": -0.981, "slab_gap_eV": 3.989, "highest_filled_state_shares": {"Si": 0.0, "O": 0.95, "Hf": 0.02, "C": 0.0, "Ta": 0.02}, "lowest_empty_state_shares": {"Si": 0.0, "O": 0.36, "Hf": 0.08, "C": 0.01, "Ta": 0.54}, "threshold_shift_V": -0.936, "largest_force_left_eV_per_angstrom": 0.568, "dopants": {"C": {"effective_coordination_number": 2.22, "oxygen_bond_angstrom": 1.192, "share_of_its_oxygens_on_Si": 0.11, "share_of_its_oxygens_on_Hf": 0.0}, "Ta": {"effective_coordination_number": 4.93, "oxygen_bond_angstrom": 1.94, "share_of_its_oxygens_on_Si": 0.06, "share_of_its_oxygens_on_Hf": 0.59}}, "Si_O_Si_bridges": 47, "oxygens_on_one_Si": 2, "O_O_bonds": 0}, "structure_from_the_learned_potentials": {"cell_angstrom": [10.5, 10.5, 30.0], "elements": "Si Si O O Si O Si O O O O O Si O O O Si O O O O Si O O Si O O O O O Si O O O O O O Si O O Si O O O Si O O O O O O Si O Si O O O Si O Si Si O Si Si Si Si Si O Si O Si O O O O Hf O Hf O O Hf O O Hf Hf Hf O Hf Hf O Hf O O O O O O O O Hf Hf O O O Hf Hf O Hf O O O O O Hf O O Hf Hf O O O Hf O O O O O Hf O O O Hf Hf O O O O Hf Hf Hf O O O O O C O O Ta O O O C O O O O O O Ta Ta O O O O C O O Ta C", "tags": "11101100101010010100111100111001100011101110011100100000011110100000011022212222111112112111122221212221221222112112221111211121112221221121212111111111111111111111111111", "positions_angstrom": [[9.814, 7.739, 11.491], [9.936, 4.708, 11.373], [9.482, 7.732, 9.922], [8.092, 8.083, 7.74], [0.131, 2.61, 9.076], [8.427, 7.789, 12.366], [3.524, 4.917, 7.765], [3.116, 3.634, 6.821], [1.672, 10.017, 10.034], [4.098, 6.416, 5.274], [4.15, 3.309, 11.37], [0.769, 2.7, 5.844], [0.5, 0.139, 10.941], [2.774, 8.664, 6.243], [2.64, 6.227, 7.406], [7.662, 1.513, 9.694], [5.498, 5.743, 5.906], [0.093, 3.928, 10.078], [1.29, 6.825, 5.318], [4.812, 10.078, 5.837], [3.767, 8.538, 10.585], [4.407, 4.727, 10.608], [3.291, 6.642, 15.094], [3.783, 0.642, 10.816], [6.309, 0.128, 6.032], [5.06, 5.32, 7.412], [5.674, 8.145, 12.42], [4.162, 6.061, 11.493], [3.404, 4.692, 9.347], [6.863, 2.955, 7.475], [2.055, 2.389, 6.8], [5.187, 2.073, 9.251], [3.249, 7.81, 13.191], [10.346, 6.828, 7.659], [1.585, 2.335, 8.359], [8.13, 5.674, 8.753], [0.703, 1.14, 12.222], [7.442, 0.912, 11.195], [1.849, 2.349, 15.739], [6.619, 6.899, 5.85], [9.968, 2.032, 12.828], [10.289, 1.202, 9.869], [6.843, 7.138, 10.432], [3.594, 10.123, 8.272], [2.75, 7.057, 6.012], [8.33, 4.945, 11.202], [5.959, 4.708, 10.124], [7.302, 9.788, 11.094], [6.418, 1.572, 5.272], [9.166, 7.465, 5.418], [8.618, 1.403, 12.167], [3.431, 10.082, 6.666], [10.021, 4.987, 5.907], [7.791, 7.989, 6.132], [2.642, 0.963, 6.302], [6.151, 4.342, 5.298], [6.517, 0.387, 7.617], [4.224, 7.638, 11.866], [10.436, 9.244, 11.645], [3.26, 9.935, 9.868], [4.767, 1.91, 10.816], [9.66, 3.036, 7.828], [7.29, 5.592, 10.139], [9.029, 7.041, 8.579], [10.364, 6.546, 6.048], [6.956, 3.012, 5.842], [6.589, 1.735, 8.502], [8.534, 3.008, 5.445], [9.867, 3.431, 6.253], [10.142, 3.635, 12.569], [7.068, 8.262, 11.592], [7.341, 9.453, 5.579], [5.928, 7.365, 24.721], [8.32, 9.114, 22.714], [3.12, 0.364, 24.669], [5.506, 3.771, 19.255], [5.599, 2.114, 22.91], [9.737, 0.36, 23.2], [5.927, 0.365, 24.722], [3.071, 9.115, 22.712], [0.165, 7.406, 19.464], [10.453, 0.634, 17.233], [4.211, 3.876, 20.96], [2.769, 2.223, 20.595], [0.107, 3.953, 19.191], [7.072, 9.114, 24.299], [4.197, 7.358, 20.979], [8.078, 2.097, 20.611], [4.486, 7.364, 23.195], [6.563, 5.545, 19.037], [2.698, 9.228, 20.633], [7.809, 2.166, 16.291], [6.987, 3.862, 14.941], [5.599, 5.614, 22.909], [3.07, 2.115, 22.712], [0.678, 0.361, 24.725], [3.07, 5.617, 22.713], [6.939, 0.346, 20.843], [8.368, 3.865, 24.674], [8.039, 5.545, 20.598], [1.824, 5.611, 24.3], [5.927, 3.865, 24.723], [0.348, 9.113, 22.912], [1.611, 0.577, 20.569], [7.073, 5.613, 24.3], [1.823, 2.112, 24.3], [6.507, 9.006, 19.201], [7.072, 2.113, 24.3], [0.678, 3.862, 24.728], [3.119, 3.864, 24.668], [9.462, 5.682, 19.116], [1.272, 9.106, 19.172], [8.32, 2.115, 22.715], [5.487, 7.267, 19.369], [1.526, 5.895, 18.784], [3.12, 7.364, 24.671], [9.736, 7.362, 23.2], [4.487, 3.865, 23.196], [3.999, 5.584, 18.988], [4.078, 1.969, 19.084], [1.782, 2.695, 18.623], [2.751, 5.655, 20.616], [0.348, 5.612, 22.913], [9.47, 7.376, 21.09], [9.453, 3.922, 21.034], [1.641, 7.361, 20.909], [0.347, 2.112, 22.915], [5.521, 0.333, 19.344], [6.939, 3.813, 20.812], [4.18, 0.34, 21.053], [0.68, 7.362, 24.725], [1.824, 9.111, 24.299], [9.736, 3.862, 23.201], [9.3, 9.015, 19.067], [8.369, 7.364, 24.674], [8.369, 0.363, 24.672], [9.43, 0.262, 21.039], [7.986, 9.053, 20.637], [4.487, 0.366, 23.197], [0.002, 0.204, 19.24], [5.598, 9.115, 22.909], [6.951, 7.258, 20.89], [8.32, 5.616, 22.715], [9.62, 2.135, 19.29], [2.216, 7.946, 17.1], [3.482, 7.73, 14.511], [3.925, 9.225, 19.045], [3.842, 8.824, 15.073], [3.133, 2.645, 17.238], [7.278, 9.337, 14.829], [2.663, 4.527, 16.739], [2.978, 0.588, 17.031], [6.999, 8.233, 15.052], [10.009, 7.365, 15.73], [6.046, 1.53, 11.736], [6.718, 7.13, 15.262], [4.695, 7.37, 17.389], [9.838, 1.888, 14.421], [0.626, 9.11, 14.688], [0.068, 2.132, 16.161], [3.802, 9.419, 17.047], [0.016, 6.242, 11.73], [1.6, 3.968, 20.729], [4.868, 3.369, 17.278], [10.188, 3.638, 17.149], [7.383, 3.013, 15.614], [6.657, 2.062, 19.054], [5.412, 10.262, 17.266], [3.054, 6.289, 17.295], [0.071, 8.244, 15.222]]}, "structure_after_r2SCAN": {"cell_angstrom": [10.5, 10.5, 30.0], "elements": "Si Si O O Si O Si O O O O O Si O O O Si O O O O Si O O Si O O O O O Si O O O O O O Si O O Si O O O Si O O O O O O Si O Si O O O Si O Si Si O Si Si Si Si Si O Si O Si O O O O Hf O Hf O O Hf O O Hf Hf Hf O Hf Hf O Hf O O O O O O O O Hf Hf O O O Hf Hf O Hf O O O O O Hf O O Hf Hf O O O Hf O O O O O Hf O O O Hf Hf O O O O Hf Hf Hf O O O O O C O O Ta O O O C O O O O O O Ta Ta O O O O C O O Ta C", "tags": "11101100101010010100111100111001100011101110011100100000011110100000011022212222111112112111122221212221221222112112221111211121112221221121212111111111111111111111111111", "positions_angstrom": [[9.821, 7.735, 11.493], [9.944, 4.704, 11.367], [9.482, 7.73, 9.923], [8.092, 8.083, 7.74], [0.132, 2.604, 9.073], [8.432, 7.788, 12.365], [3.524, 4.917, 7.765], [3.116, 3.634, 6.821], [1.674, 9.983, 10.035], [4.098, 6.416, 5.274], [4.156, 3.3, 11.366], [0.769, 2.7, 5.844], [0.505, 0.128, 10.928], [2.774, 8.664, 6.243], [2.64, 6.227, 7.406], [7.668, 1.515, 9.684], [5.498, 5.743, 5.906], [0.096, 3.921, 10.07], [1.29, 6.825, 5.318], [4.812, 10.078, 5.837], [3.813, 8.527, 10.519], [4.42, 4.715, 10.605], [3.328, 6.685, 14.98], [3.766, 0.64, 10.807], [6.309, 0.128, 6.032], [5.06, 5.32, 7.412], [5.682, 8.153, 12.403], [4.191, 6.06, 11.475], [3.412, 4.69, 9.345], [6.863, 2.955, 7.475], [2.055, 2.389, 6.8], [5.188, 2.064, 9.251], [3.227, 7.861, 13.091], [10.346, 6.828, 7.659], [1.585, 2.335, 8.359], [8.13, 5.674, 8.753], [0.719, 1.142, 12.194], [7.447, 0.9, 11.179], [1.907, 2.41, 15.6], [6.619, 6.899, 5.85], [9.976, 2.023, 12.801], [10.298, 1.187, 9.847], [6.85, 7.125, 10.433], [3.594, 10.123, 8.272], [2.75, 7.057, 6.012], [8.338, 4.936, 11.198], [5.97, 4.686, 10.119], [7.318, 9.776, 11.066], [6.418, 1.572, 5.272], [9.166, 7.465, 5.418], [8.631, 1.395, 12.135], [3.431, 10.082, 6.666], [10.021, 4.987, 5.907], [7.791, 7.989, 6.132], [2.642, 0.963, 6.302], [6.151, 4.342, 5.298], [6.517, 0.387, 7.617], [4.244, 7.644, 11.816], [10.44, 9.239, 11.648], [3.261, 9.928, 9.859], [4.765, 1.897, 10.817], [9.66, 3.036, 7.828], [7.294, 5.58, 10.14], [9.029, 7.041, 8.579], [10.364, 6.546, 6.048], [6.956, 3.012, 5.842], [6.589, 1.735, 8.502], [8.534, 3.008, 5.445], [9.867, 3.431, 6.253], [10.148, 3.627, 12.557], [7.079, 8.257, 11.583], [7.341, 9.453, 5.579], [5.931, 7.403, 24.595], [8.324, 9.152, 22.588], [3.124, 0.402, 24.543], [5.555, 3.804, 19.143], [5.602, 2.152, 22.784], [9.74, 0.399, 23.074], [5.931, 0.403, 24.596], [3.074, 9.153, 22.586], [0.172, 7.454, 19.287], [10.551, 0.665, 17.133], [4.235, 3.905, 20.837], [2.804, 2.272, 20.47], [0.133, 3.969, 19.067], [7.075, 9.152, 24.173], [4.204, 7.408, 20.835], [8.106, 2.131, 20.494], [4.489, 7.402, 23.069], [6.628, 5.572, 18.908], [2.712, 9.271, 20.496], [7.786, 2.217, 16.257], [6.733, 3.42, 14.58], [5.602, 5.652, 22.783], [3.073, 2.153, 22.586], [0.682, 0.399, 24.599], [3.073, 5.656, 22.587], [6.954, 0.384, 20.731], [8.372, 3.903, 24.548], [8.079, 5.576, 20.479], [1.827, 5.649, 24.174], [5.931, 3.903, 24.597], [0.352, 9.151, 22.786], [1.641, 0.631, 20.432], [7.076, 5.652, 24.174], [1.826, 2.15, 24.174], [6.514, 9.032, 19.115], [7.076, 2.151, 24.174], [0.681, 3.9, 24.602], [3.122, 3.902, 24.542], [9.52, 5.693, 19.013], [1.293, 9.148, 19.036], [8.323, 2.153, 22.589], [5.541, 7.279, 19.26], [1.605, 5.978, 18.613], [3.123, 7.403, 24.545], [9.739, 7.4, 23.074], [4.49, 3.903, 23.07], [4.058, 5.606, 18.876], [4.12, 2.013, 18.951], [1.843, 2.752, 18.475], [2.771, 5.71, 20.488], [0.351, 5.65, 22.787], [9.484, 7.42, 20.942], [9.47, 3.94, 20.913], [1.645, 7.394, 20.757], [0.351, 2.15, 22.789], [5.554, 0.37, 19.232], [6.96, 3.852, 20.7], [4.195, 0.387, 20.928], [0.683, 7.4, 24.598], [1.828, 9.149, 24.173], [9.739, 3.9, 23.075], [9.301, 9.094, 18.958], [8.372, 7.402, 24.548], [8.372, 0.401, 24.546], [9.446, 0.317, 20.926], [8.003, 9.088, 20.526], [4.491, 0.404, 23.071], [0.029, 0.245, 19.14], [5.601, 9.153, 22.783], [6.969, 7.276, 20.78], [8.323, 5.654, 22.589], [9.646, 2.17, 19.16], [2.33, 8.025, 16.956], [3.512, 7.777, 14.404], [3.936, 9.334, 18.904], [3.909, 8.863, 14.941], [3.21, 2.682, 17.102], [7.73, 10.025, 14.757], [2.762, 4.582, 16.592], [3.105, 0.649, 16.85], [7.392, 8.988, 15.167], [10.13, 7.49, 16.791], [6.046, 1.498, 11.724], [7.083, 7.935, 15.552], [4.763, 7.41, 17.287], [9.842, 1.871, 14.388], [0.384, 8.782, 15.008], [0.148, 2.174, 16.08], [3.904, 9.464, 16.905], [0.021, 6.237, 11.72], [1.626, 4.022, 20.584], [4.95, 3.386, 17.145], [10.237, 3.692, 17.025], [7.244, 2.819, 15.424], [6.694, 2.096, 18.944], [5.53, 10.272, 17.133], [3.117, 6.33, 17.184], [0.057, 8.156, 15.928]]}, "run_times": ["melt and quench of 2 cells with the learned potential PET-MAD, 64 runs (170 atoms): 2,721 to 7,234 s each on 4 vCPUs (AMD EPYC, Intel Xeon).", "r²SCAN relaxation, 125 runs (170 atoms): 143 to 1,451 s each on 16 vCPUs (AMD EPYC, Intel Xeon).", "HSE06 single point, 4 runs (170 atoms): 526 to 774 s each on 16 vCPUs (AMD EPYC, Intel Xeon)."]}